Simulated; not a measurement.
{"formula": "In4SnTe5", "space_group": "I4/mmm", "property": "Bader charges", "method": {"name": "r²SCAN+rVV10, with Bader's analysis of the density", "program": "our DFT code", "known_error": "In our tests on over 100 crystals, our DFT code's and VASP's mean charges of an element differed by 0.01 e in the median, and by about 0.3 e at most, in perchlorates, where our DFT code's match a calculation with all the electrons."}, "notes": ["A Bader charge is not an oxidation state: in a salt it's usually smaller, and in an alloy it also counts how the atoms share the space.", "Our own script averages the atoms' charges, and gives any maximum of the density on a bond between two like atoms of a non-metal or metalloid to those atoms.", "Electrons between the atoms, as in an electride, count as an atom's unless the density has a maximum there.", "The values leave out spin–orbit coupling."], "values": {"mean_charges_e": {"In": 0.67, "Sn": 0.67, "Te": -0.67}, "mean_basin_volumes_Å3": {"In": 23.2, "Sn": 24.9, "Te": 36.6}}, "structure": {"cell": {"a": 4.402, "c": 31.04}, "sites": [["In", "4e", 0, 0, 0.2004], ["In", "4e", 0, 0, 0.3991], ["Sn", "2a", 0, 0, 0], ["Te", "2b", 0, 0, 0.5], ["Te", "4e", 0, 0, 0.101], ["Te", "4e", 0, 0, 0.2997]], "relaxed_in": "r²SCAN+rVV10", "starting_structure": "a calculated one from the Alexandria database"}, "ground_state": {"method": "r²SCAN+rVV10", "program": "our DFT code", "energy_above_hull_meV_per_atom": 47, "magnetic_order": "none"}, "run_times": {"this_property": ["Our DFT code, r²SCAN+rVV10 single point with Bader charges (10 atoms, 288 k-points): 32 s on 4 vCPUs (AMD EPYC)."]}}